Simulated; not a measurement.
{"formula": "TlCl", "space_group": "Pm-3m", "property": "the optical frequencies, with the atoms that move in each", "method": {"name": "lattice dynamics at Γ, starting from the crystal as relaxed in rev-vdW-DF2", "program": "VASP 6.6.1", "run_in": "rev-vdW-DF2", "as_run": ["VASP calculated the vibrations at Γ from displacements in rev-vdW-DF2, for the relaxed crystal."], "in_general": "The harmonic frequencies at the zone centre of the primitive cell are calculated in the ground state's own method and magnetic order, for a metal or an insulator. They leave out the longitudinal shift, anharmonicity and the rest of the zone, so they can't show that a crystal is stable. Against 15 or more crystals' measurements, r²SCAN's and HSE06's highest frequency was typically 2 or 3% off, more if soft. Our DFT code gives the force constants, or VASP the forces on displaced atoms, from which our own scripts take them. The scripts impose the crystal's symmetry and the acoustic sum rule, and find the modes."}, "notes": ["VASP calculated the vibrations at Γ from displacements in rev-vdW-DF2, for the relaxed crystal."], "structure": {"cell": {"a": 3.825}, "sites": [["Tl", "1a", 0, 0, 0], ["Cl", "1b", 0.5, 0.5, 0.5]], "relaxed_in": "rev-vdW-DF2", "starting_structure": "a measured one from the Crystallography Open Database"}, "values": {"lowest_optical_vibration_at_Γ_in_cm⁻¹": 55, "highest_vibration_at_Γ_without_the_longitudinal_shift_in_cm⁻¹": 55}, "notes_on_the_results": {"notes": ["Optical vibrations at Γ in cm⁻¹: 55 (×3). Its kinetic energy is 85% Cl and 15% Tl. In a polar crystal these are the transverse frequencies.", "Each element's frequency in cm⁻¹, if one of its atoms moved in every primitive cell, all in step, with the other atoms held, as a root mean square over sites and directions: Tl 21 and Cl 51. That leaves out the forces between an atom and its own copies, the nearest 3.8 Å away, so an atom that moved alone could be far faster. The root mean square of all the frequencies at Γ, with the three acoustic ones as zero, is 39 cm⁻¹."]}, "run_times": {"this_calculation": ["VASP, rev-vdW-DF2 forces in one displaced cell for Γ phonons, 2 runs (2 atoms, 256 k-points): 28 to 30 s each on 16 vCPUs (Intel Xeon)."]}}